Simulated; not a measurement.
{"formula": "Cs3AlGe2O7", "space_group": "C2/c", "property": "electric field gradients and quadrupole couplings", "method": {"name": "r²SCAN", "program": "dft", "known_error": "In our tests on 74 crystals, 83 quadrupole couplings of various elements lay typically 10% from the measured ones, and within 25% four times in five, though small ones can be far off."}, "notes": ["The gradients are for atoms at rest. Vzz is the tensor's principal value of largest size. A coupling is the size of eQVzz/h, for the isotope's tabulated quadrupole moment Q (Stone, IAEA, INDC(NDS)-0833, 2021). A site's number counts its element's sites in the structure's order.", "The remaining notes are on the crystal's structure and ground state.", "The gap in r²SCAN is typically 20 to 30% too narrow, by our tests."], "values": {"sites": {"Cs1": {"Vzz_1e21_V_per_m2": 5.69, "asymmetry": 0.68, "isotope": "133Cs", "quadrupole_coupling_size_MHz": 0.472, "highest_NQR_line_MHz": 0.096}, "Cs2": {"Vzz_1e21_V_per_m2": -6.6, "asymmetry": 0.29, "isotope": "133Cs", "quadrupole_coupling_size_MHz": 0.548, "highest_NQR_line_MHz": 0.116}, "Al": {"Vzz_1e21_V_per_m2": 0.146, "asymmetry": 0.2, "Vzz_axis": "at 41° to its shortest bond (to O)", "isotope": "27Al", "quadrupole_coupling_size_MHz": 0.518, "highest_NQR_line_MHz": 0.154}, "Ge": {"Vzz_1e21_V_per_m2": -9.03, "asymmetry": 0.54, "isotope": "73Ge", "quadrupole_coupling_size_MHz": 42.8, "highest_NQR_line_MHz": 6.96}, "O1": {"Vzz_1e21_V_per_m2": 10.3, "asymmetry": 0.69, "isotope": "17O", "quadrupole_coupling_size_MHz": 6.35, "highest_NQR_line_MHz": 1.77}, "O2": {"Vzz_1e21_V_per_m2": 8.45, "asymmetry": 0.27, "isotope": "17O", "quadrupole_coupling_size_MHz": 5.23, "highest_NQR_line_MHz": 1.55}, "O3": {"Vzz_1e21_V_per_m2": 9.76, "asymmetry": 0.06, "isotope": "17O", "quadrupole_coupling_size_MHz": 6.04, "highest_NQR_line_MHz": 1.81}, "O4": {"Vzz_1e21_V_per_m2": 8.58, "asymmetry": 0.41, "isotope": "17O", "quadrupole_coupling_size_MHz": 5.31, "highest_NQR_line_MHz": 1.55}}}, "structure": {"cell": {"a": 9.684, "b": 17.272, "c": 7.657, "beta": 126.72}, "sites": [["Cs", "4e", 0, 0.0125, 0.25], ["Cs", "8f", 0.2112, 0.1956, 0.7307], ["Al", "4e", 0, 0.4415, 0.25], ["Ge", "8f", 0.1618, 0.4009, 0.7388], ["O", "4e", 0, 0.6444, 0.25], ["O", "8f", 0.1005, 0.3788, 0.476], ["O", "8f", 0.1403, 0.1361, 0.0607], ["O", "8f", 0.158, 0.4979, 0.2661]], "relaxed_in": "r²SCAN", "starting_structure": "a measured one from the Crystallography Open Database"}, "ground_state": {"method": "r²SCAN", "program": "dft", "energy_above_hull_meV_per_atom": 0, "magnetic_order": "none"}, "notes_on_the_results": {"notes": ["By Löwdin's projections, Al's p orbital along the axis of Vzz holds 0.42 electrons, and the two across it 0.40 each on average. These counts move charge from anions to cations, so they compare only between sites with like neighbours, and to about 0.03 electron. In our tests an imbalance of under 0.2 electron followed the gradient poorly."]}, "run_times": {"this_property": ["r²SCAN single point with electric field gradients (26 atoms, 72 k-points): 11 s on 16 vCPUs (AMD EPYC).", "r²SCAN single point (26 atoms, 72 k-points): 19 s on 16 vCPUs (AMD EPYC).", "Together these used 8.0 vCPU-minutes."]}}